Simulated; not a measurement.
{"formula": "RbAgSe", "space_group": "P6_3/mmc", "property": "band gap under pressure", "method": {"name": "r²SCAN+rVV10, from cells of slightly less and more volume with the shape and atoms relaxed, at 0 K", "program": "dft", "known_error": "In our tests of r²SCAN on nine mostly stiff crystals without moments, the gap's dE/d ln V was on average 1.0 eV from the measured one and its dE/dP 7 meV per GPa, though a soft crystal's error per GPa can be many times that."}, "notes": ["The remaining notes are on the crystal's structure and ground state.", "r²SCAN+rVV10 puts Cu's and Ag's filled d levels too high, so such a compound's gap is typically 0.6 to 1.1 eV too narrow, and can close."], "caution": "The crystal's structure or ground state is in some doubt; see the notes after the results.", "values": {"gap_slope_with_pressure_meV_per_GPa": 63.8, "gap_slope_with_log_volume_eV": -1.88, "least_direct_gap_slope_with_log_volume_eV": -1.88, "hydrostatic_bulk_modulus_GPa": 29.5}, "structure": {"cell": {"a": 4.543, "c": 9.674}, "sites": [["Rb", "2a", 0, 0, 0], ["Ag", "2c", "1/3", "2/3", 0.25], ["Se", "2d", "1/3", "2/3", 0.75]], "relaxed_in": "r²SCAN+rVV10", "starting_structure": "a calculated one from the Open Quantum Materials Database"}, "ground_state": {"method": "r²SCAN+rVV10", "program": "dft", "energy_above_hull_meV_per_atom": 0, "band_gap_eV": 0.58, "magnetic_order": "none"}, "notes_on_the_results": {"notes": ["With 2% less and more volume (steps of 0.02 in ln V), and the shape and atoms relaxed, the pressure changes by +0.61 and −0.56 GPa, which is a bulk modulus of 29.5 GPa. Each 1% of volume changes a by 0.16% and c by 0.68%.", "The r²SCAN+rVV10 gap changes by +38 meV when squeezed and by −37 meV when stretched, so dE/d ln V is −1.88 eV and dE/dP is 63.8 meV per GPa.", "The gap stays direct, so the least direct gap has nearly the same slope.", "The remaining notes are on the crystal's structure and ground state.", "Only estimates put some other structures of this formula higher, so one may still be lower. They rest on stored DFT results in the DFT code's r²SCAN, shifted by a fit to the scale of the DFT code's r²SCAN+rVV10. Only the shift depends on structures that a learned potential relaxed."]}, "run_times": {"this_property": ["r²SCAN+rVV10 relaxation in a fixed cell, 5 runs (6 atoms, 256 k-points, 1 step): 10 to 12 s each on 4 vCPUs (Intel Xeon), summing to 54 s.", "r²SCAN+rVV10 single point with band energies, 3 runs (6 atoms, 196 k-points, bands at 40 k-points): 11 s each on 4 vCPUs (Intel Xeon), summing to 33 s.", "Together these used 5.8 vCPU-minutes."]}}